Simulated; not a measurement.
{"film": "amorphous GeS₂", "gas": "CH₃OH", "bond": "Ge–S", "reaction": "Ge–S + CH₃OH → Ge–OCH₃ + H–S", "method": "Plane-wave PAW DFT in VASP 6.6.1, at Γ, in fixed periodic cells with one molecule and no spin. The learned potential PET-MAD, with D3(BJ), proposed paths from each bond's roomiest sides, chose the bonds that DFT repeats, and chose the optimiser's steps. r²SCAN+rVV10 converged every minimum and saddle on its own forces at 400 eV, and relaxed down both sides of each saddle. Vibrations, and the energies that an outcome or a doubt quotes, are also at those settings. The other energies are single points at those structures, at 600 eV and with harder PAW datasets for most non-metals, in r²SCAN+rVV10, r²SCAN, rev-vdW-DF2 and PBE0-D3(BJ), of which the last three may prefer other structures. The top and the products were also tried as a triplet and with opposed spins, in r²SCAN+rVV10.", "cells": "The film is modelled by 6 periodic cells, with no surface, which were chosen from 10 for a low energy and a wide gap. First a learned NEP potential quenched them from the melt at a median of about 0.5 K/ps under 0.3 GPa, and the learned PET-MAD-S 1.6 annealed those. r²SCAN, in an earlier build of our DFT code, then aged each by keeping whichever of over 100 local disturbances lowered it, and r²SCAN+rVV10 relaxed it to zero stress. This record uses 3 of them, with their atoms relaxed again in VASP.", "atoms_in_a_cell": {"Ge": 34, "S": 68}, "check_against_measurements": "These reactions missed our check against the literature, which is thin, and covers only H₂O and H₂ at Si–O, Ge–O, Si–Si and Si–N. With zero-point energies, r²SCAN+rVV10's lowest energies of reaction were 0.5 to 1.6 eV under four measured enthalpies, in silica, a sodium silicate and amorphous silicon, with one sign right. That mean error of 1.1 eV, or 530% of their size, misses both our first mark of 35% and the looser 0.3 eV that replaced it. Looking afterwards, we found each measured value between our lowest and typical ones, so these quickly made cells' most strained bonds are probably weaker than those that such measurements see. Only two of three measured orders were right, as H₂ came out harder to free from silicon than from its nitride. Two barriers met their mark of 25% on average, which says little: H₂'s release from silicon was 36% too high, and SiO₂'s typical barrier for H₂O matched a value that a model only extrapolates from the growth of cracks.", "known_errors": "In 14 such reactions of small molecules, all four functionals put the top too low against CCSD(T), by 0.16 to 0.23 eV on average (12 to 18%). So their agreement doesn't bound the error, and a rate may be 10³ to 10⁴ times too high at 25 °C, though tunnelling would raise the true one. Their energies of reaction were 0.03 to 0.05 eV off (4 to 8%). At 26 bonds in films, none of them a sulphide or selenide, our second DFT code agreed in r²SCAN+rVV10 to about 0.01 eV (1 to 2%). So did a 2×2×2 mesh, but for In₂O₃ and silicon's Si–Si, where it was 0.05 to 0.08 eV higher (3 to 13%). The search can miss the molecule's lowest pose near a bond, which leaves a barrier too low. The rest is by the learned potential. In a cell twice as wide, tops moved by 0.05 eV on average (3%) and products by 0.08 eV (13%), mostly down. The choice of random bonds leaves a typical value unsure by about 0.2 eV (11% of a top, and 27% of an energy of reaction), and a lowest value depends on these cells' few most strained bonds. In eight cases of silicon's compounds with no metal, a search with twice the effort moved no lowest or median top or energy of reaction by over 0.07 eV (7% of their mean size).", "definitions": "The molecule H–Y splits across one of the film's bonds M–X, to give M–Y and X–H. Here M is Ge, X is S, and Y is the molecule's O. Energies over the free gas include the strain of making room in a cell of fixed volume, which a surface would spare, and which can outweigh the bonds' own energies in a dense film or for a large molecule. The molecule reacts alone, inside the film. A second molecule, a surface, a charge or a radical can lower the barrier greatly. Other reactions, as where H goes to an atom that isn't bonded to M, weren't searched, and may be easier or end lower. These products too may lie lower once they have moved further apart. The top is the path's highest saddle, and the barrier counts from the lowest minimum found before it, which is usually the intact molecule near the bond or bound to M. Its way through the film to that minimum isn't included, and may be the slower step. The potential also proposed other forms of the molecule and of the products near the path's two ends, and the ways between those and the path weren't followed. The energy of reaction is that of the products' lowest form found. Where the film relaxed lower once the gas was taken away, energies count from that. Rates are for one bond, by harmonic transition-state theory, with no tunnelling or back reaction. Only the molecule, M, X and X's own H vibrate, none more softly than 60 cm⁻¹. A prefactor goes with the barrier as given, and so holds the zero-point term. The rate at 1 bar is the rate once there times the chance that a molecule is there, in equilibrium with an ideal gas, and free energies have each gas at 1 bar. The film needn't last at these temperatures.", "search": "The cells have 395 such bonds. The potential searched 24 at random, and 24 more whose tops or products were their cell's lowest in a quicker look at the rest. At the random ones it found a saddle at 22, other bonds reacting too or instead at 1 and no path at 1. Those counts aren't DFT's.", "summary_eV": {"the lowest top over the free gas": {"r²SCAN+rVV10": -0.38, "r²SCAN": -0.01, "rev-vdW-DF2": -0.27, "PBE0-D3(BJ)": -0.26}, "the barrier at the bond with the lowest top": {"r²SCAN+rVV10": 1.06, "r²SCAN": 1.08, "rev-vdW-DF2": 0.98, "PBE0-D3(BJ)": 1.18}, "the lowest energy of reaction": {"r²SCAN+rVV10": -0.83, "r²SCAN": -0.48, "rev-vdW-DF2": -0.68, "PBE0-D3(BJ)": -0.77, "note": "M and X stay bonded."}, "a typical top over the free gas": {"r²SCAN+rVV10": 0.81, "r²SCAN": 1.19, "rev-vdW-DF2": 0.81, "PBE0-D3(BJ)": 0.95, "note": "It's over 3 bonds. A doubt at one of them: The path's stretches weren't all joined by saddles' own descents, so it may have a further hump."}, "a typical barrier": {"r²SCAN+rVV10": 0.77, "r²SCAN": 0.78, "rev-vdW-DF2": 0.73, "PBE0-D3(BJ)": 0.85, "note": "It's over 3 bonds. A doubt at one of them: The path's stretches weren't all joined by saddles' own descents, so it may have a further hump."}, "a typical energy of reaction": {"r²SCAN+rVV10": 0.36, "r²SCAN": 0.73, "rev-vdW-DF2": 0.42, "PBE0-D3(BJ)": 0.44, "note": "It's over 3 bonds."}}, "methods_agree_on": {"the sign of the lowest energy of reaction": true, "the sign of a typical energy of reaction": true, "the order of the bonds' tops": true, "the order of their energies of reaction": true}, "bonds": [{"cell": 1, "atoms_M_and_X": [10, 54], "chosen_for": "being typical", "outcome": "The path has one saddle.", "over_the_free_gas_and_the_bare_film_eV": {"before the top": {"r²SCAN+rVV10": 0.6, "r²SCAN": 0.99, "rev-vdW-DF2": 0.61, "PBE0-D3(BJ)": 0.69}, "top": {"r²SCAN+rVV10": 1.02, "r²SCAN": 1.41, "rev-vdW-DF2": 1.01, "PBE0-D3(BJ)": 1.13}, "products": {"r²SCAN+rVV10": 0.37, "r²SCAN": 0.75, "rev-vdW-DF2": 0.41, "PBE0-D3(BJ)": 0.44}}, "barrier_eV": {"r²SCAN+rVV10": 0.42, "r²SCAN": 0.42, "rev-vdW-DF2": 0.4, "PBE0-D3(BJ)": 0.44}, "r²SCAN+rVV10": {"zero-point_energies_to_add_eV": {"before the top": 0.09, "top": 0.06, "products": 0.01}, "top's_imaginary_wavenumber_with_the_rest_of_the_film_held_per_cm": 87, "bare_film": {"M's_neighbours_Å": "S 2.22, S 2.24, S 2.26, S 2.26", "X's_neighbours_Å": "Ge 2.23, Ge 2.26", "angles_at_X_from_M_degrees": [82], "distances_Å": {"M–X": 2.26}, "Bader_charges": {"M": 1.39, "X": -0.71}, "gap_at_Γ_eV": {"r²SCAN+rVV10": 1.96, "PBE0-D3(BJ)": 3.29}}, "before the top": {"distances_Å": {"M–X": 2.26, "M–Y": 2.6, "Y–H": 0.97, "X–H": 2.47}, "Bader_charges": {"M": 1.43, "X": -0.72, "Y": -1.2, "H": 0.62}, "Y's_neighbours_Å": "H 0.97, C 1.43", "gap_at_Γ_eV": {"r²SCAN+rVV10": 1.87, "PBE0-D3(BJ)": 3.21}}, "top": {"distances_Å": {"M–X": 2.96, "M–Y": 1.96, "Y–H": 1.01, "X–H": 2.01}, "Bader_charges": {"M": 1.56, "X": -0.84, "Y": -1.22, "H": 0.64}, "gap_at_Γ_eV": {"r²SCAN+rVV10": 1.98, "PBE0-D3(BJ)": 3.32}}, "products": {"distances_Å": {"M–X": 3.92, "M–Y": 1.78, "Y–H": 4.14, "X–H": 1.35}, "Bader_charges": {"M": 1.66, "X": -0.27, "Y": -1.17, "H": -0.02}, "Y's_neighbours_Å": "C 1.43, Ge 1.78", "gap_at_Γ_eV": {"r²SCAN+rVV10": 1.97, "PBE0-D3(BJ)": 3.32}}, "atoms_about_M_at_the_top_Å": "Ge(M) 0.00 0.00 0.00; O(Y) -1.85 -0.50 0.43; S 1.59 -1.26 -0.90; S -0.63 1.30 -1.69; S 0.75 1.43 1.56; H(H) -1.77 -1.43 0.82; S(X) -0.28 -2.32 1.82; C -3.04 -0.19 -0.35; H -2.98 0.85 -0.65; Ge 1.15 -3.05 0.40; H -3.09 -0.87 -1.20; H -3.88 -0.35 0.31", "rates": {"25 °C": {"log10_prefactor_per_s": 12.8, "log10_rate_once_there_per_s": 5.7, "log10_rate_at_1_bar_per_s": -15.0, "its_range_over_the_methods": [-21.7, -15.0], "free_energy_of_reaction_eV": 0.93}, "400 °C": {"log10_prefactor_per_s": 12.4, "log10_rate_once_there_per_s": 9.3, "log10_rate_at_1_bar_per_s": -5.0, "its_range_over_the_methods": [-8.0, -5.0], "free_energy_of_reaction_eV": 1.62}, "900 °C": {"log10_prefactor_per_s": 12.3, "log10_rate_once_there_per_s": 10.5, "log10_rate_at_1_bar_per_s": -1.4, "its_range_over_the_methods": [-3.1, -1.3], "free_energy_of_reaction_eV": 2.49}}}}, {"cell": 2, "atoms_M_and_X": [33, 52], "chosen_for": "a low top", "outcome": "The path has 2 saddles. The barrier counts from another minimum of the molecule's, which lies 0.15 eV under the path's start. That minimum was found close by in another search, which may not be among these runs. With the molecule's atoms taken from the products, the film relaxes 0.36 eV under this bond's reference, so their energy counts from that film. The steps' energies, and any difference from the path's start or end, don't allow for that.", "over_the_free_gas_and_the_bare_film_eV": {"before the top": {"r²SCAN+rVV10": -1.44, "r²SCAN": -1.09, "rev-vdW-DF2": -1.25, "PBE0-D3(BJ)": -1.44}, "top": {"r²SCAN+rVV10": -0.38, "r²SCAN": -0.01, "rev-vdW-DF2": -0.27, "PBE0-D3(BJ)": -0.26}, "products": {"r²SCAN+rVV10": -0.81, "r²SCAN": -0.45, "rev-vdW-DF2": -0.68, "PBE0-D3(BJ)": -0.7}}, "barrier_eV": {"r²SCAN+rVV10": 1.06, "r²SCAN": 1.08, "rev-vdW-DF2": 0.98, "PBE0-D3(BJ)": 1.18}, "r²SCAN+rVV10": {"zero-point_energies_to_add_eV": {"before the top": 0.02, "top": -0.09, "products": -0.05}, "top's_imaginary_wavenumber_with_the_rest_of_the_film_held_per_cm": 969, "each_step's_start,_saddle_and_end_over_the_path's_start,_at_the_search's_settings,_eV": [[0.0, 0.9, 0.55], [0.55, 0.56, 0.12]], "bare_film": {"M's_neighbours_Å": "S 2.14, S 2.14, S 2.15", "X's_neighbours_Å": "Ge 2.15, Ge 2.31", "angles_at_X_from_M_degrees": [105], "distances_Å": {"M–X": 2.15}, "Bader_charges": {"M": 1.31, "X": -0.62}, "gap_at_Γ_eV": {"r²SCAN+rVV10": 1.5, "PBE0-D3(BJ)": 2.79}}, "before the top": {"distances_Å": {"M–X": 2.2, "M–Y": 1.93, "Y–H": 1.05, "X–H": 4.09}, "Bader_charges": {"M": 1.58, "X": -0.68, "Y": -1.2, "H": 0.6}, "Y's_neighbours_Å": "H 1.05, C 1.46, Ge 1.93", "gap_at_Γ_eV": {"r²SCAN+rVV10": 1.91, "PBE0-D3(BJ)": 3.25}}, "top": {"distances_Å": {"M–X": 2.35, "M–Y": 1.84, "Y–H": 1.38, "X–H": 1.54}, "Bader_charges": {"M": 1.6, "X": -0.6, "Y": -1.15, "H": 0.4}, "gap_at_Γ_eV": {"r²SCAN+rVV10": 1.67, "PBE0-D3(BJ)": 2.98}}, "products": {"distances_Å": {"M–X": 3.69, "M–Y": 1.77, "Y–H": 2.35, "X–H": 1.35}, "Bader_charges": {"M": 1.66, "X": -0.36, "Y": -1.14, "H": 0.06}, "Y's_neighbours_Å": "C 1.45, Ge 1.77", "other_bonds_changed": {"made": {"Ge(M)–S": 1}}, "gap_at_Γ_eV": {"r²SCAN+rVV10": 2.05, "PBE0-D3(BJ)": 3.57}}, "atoms_about_M_at_the_top_Å": "Ge(M) 0.00 0.00 0.00; O(Y) 0.38 0.13 1.79; S -0.11 -2.08 -0.62; S -1.37 1.38 -1.00; H(H) 1.62 0.59 1.40; S(X) 2.15 0.94 -0.01; C -0.21 -0.44 2.98; H -0.78 -1.34 2.72; H -0.87 0.30 3.45; H 0.61 -0.71 3.64; Ge 3.76 -0.75 -0.19", "rates": {"25 °C": {"log10_prefactor_per_s": 14.3, "log10_rate_once_there_per_s": -3.6, "log10_rate_at_1_bar_per_s": -3.6, "its_range_over_the_methods": [-5.7, -2.2], "free_energy_of_reaction_eV": -0.37}, "400 °C": {"log10_prefactor_per_s": 13.4, "log10_rate_once_there_per_s": 5.5, "log10_rate_at_1_bar_per_s": 5.5, "its_range_over_the_methods": [4.3, 5.9], "free_energy_of_reaction_eV": 0.22}, "900 °C": {"log10_prefactor_per_s": 13.2, "log10_rate_once_there_per_s": 8.7, "log10_rate_at_1_bar_per_s": 6.0, "its_range_over_the_methods": [4.4, 6.0], "free_energy_of_reaction_eV": 0.95}}}}, {"cell": 2, "atoms_M_and_X": [33, 93], "chosen_for": "a low top", "outcome": "The path has one saddle. The barrier counts from another minimum of the molecule's, which lies 0.10 eV under the path's start. M and X stay bonded in the products.", "over_the_free_gas_and_the_bare_film_eV": {"before the top": {"r²SCAN+rVV10": -1.44, "r²SCAN": -1.09, "rev-vdW-DF2": -1.25, "PBE0-D3(BJ)": -1.44}, "top": {"r²SCAN+rVV10": -0.34, "r²SCAN": 0.02, "rev-vdW-DF2": -0.24, "PBE0-D3(BJ)": -0.25}, "products": {"r²SCAN+rVV10": -0.83, "r²SCAN": -0.48, "rev-vdW-DF2": -0.68, "PBE0-D3(BJ)": -0.77}}, "barrier_eV": {"r²SCAN+rVV10": 1.1, "r²SCAN": 1.11, "rev-vdW-DF2": 1.01, "PBE0-D3(BJ)": 1.2}, "r²SCAN+rVV10": {"zero-point_energies_to_add_eV": {"before the top": 0.03, "top": -0.08, "products": -0.01}, "top's_imaginary_wavenumber_with_the_rest_of_the_film_held_per_cm": 1077, "bare_film": {"M's_neighbours_Å": "S 2.14, S 2.14, S 2.15", "X's_neighbours_Å": "Ge 2.14, Ge 2.34", "angles_at_X_from_M_degrees": [100], "distances_Å": {"M–X": 2.14}, "Bader_charges": {"M": 1.31, "X": -0.66}, "gap_at_Γ_eV": {"r²SCAN+rVV10": 1.5, "PBE0-D3(BJ)": 2.79}}, "before the top": {"distances_Å": {"M–X": 2.18, "M–Y": 1.93, "Y–H": 1.05, "X–H": 3.86}, "Bader_charges": {"M": 1.58, "X": -0.72, "Y": -1.2, "H": 0.6}, "Y's_neighbours_Å": "H 1.05, C 1.46, Ge 1.93", "gap_at_Γ_eV": {"r²SCAN+rVV10": 1.91, "PBE0-D3(BJ)": 3.25}}, "top": {"distances_Å": {"M–X": 2.28, "M–Y": 1.84, "Y–H": 1.38, "X–H": 1.57}, "Bader_charges": {"M": 1.6, "X": -0.64, "Y": -1.14, "H": 0.4}, "gap_at_Γ_eV": {"r²SCAN+rVV10": 1.76, "PBE0-D3(BJ)": 3.06}}, "products": {"distances_Å": {"M–X": 2.34, "M–Y": 1.77, "Y–H": 2.56, "X–H": 1.35}, "Bader_charges": {"M": 1.66, "X": -0.32, "Y": -1.14, "H": 0.06}, "Y's_neighbours_Å": "C 1.44, Ge 1.77", "gap_at_Γ_eV": {"r²SCAN+rVV10": 1.73, "PBE0-D3(BJ)": 3.04}}, "atoms_about_M_at_the_top_Å": "Ge(M) 0.00 0.00 0.00; O(Y) -0.61 -1.05 1.39; S -1.51 1.39 -0.69; H(H) -0.44 -2.08 0.49; S 1.97 0.86 0.39; S(X) 0.04 -2.05 -1.00; C -0.44 -0.78 2.80; H 0.62 -0.64 3.02; H -1.03 0.10 3.06; Ge -2.02 -2.02 -2.18; H -0.83 -1.65 3.34", "rates": {"25 °C": {"log10_prefactor_per_s": 14.2, "log10_rate_once_there_per_s": -4.4, "log10_rate_at_1_bar_per_s": -4.4, "its_range_over_the_methods": [-6.1, -2.8], "free_energy_of_reaction_eV": -0.32}, "400 °C": {"log10_prefactor_per_s": 13.4, "log10_rate_once_there_per_s": 5.1, "log10_rate_at_1_bar_per_s": 5.1, "its_range_over_the_methods": [4.0, 5.6], "free_energy_of_reaction_eV": 0.34}, "900 °C": {"log10_prefactor_per_s": 13.2, "log10_rate_once_there_per_s": 8.4, "log10_rate_at_1_bar_per_s": 5.7, "its_range_over_the_methods": [4.2, 5.7], "free_energy_of_reaction_eV": 1.16}}}}, {"cell": 3, "atoms_M_and_X": [10, 64], "chosen_for": "low products", "outcome": "The path has one saddle. The barrier counts from another minimum of the molecule's, which lies 0.89 eV under the path's start. The products' lowest form is 0.66 eV under the path's own end.", "over_the_free_gas_and_the_bare_film_eV": {"before the top": {"r²SCAN+rVV10": -0.27, "r²SCAN": 0.09, "rev-vdW-DF2": -0.18, "PBE0-D3(BJ)": -0.31}, "top": {"r²SCAN+rVV10": 1.02, "r²SCAN": 1.4, "rev-vdW-DF2": 0.97, "PBE0-D3(BJ)": 1.07}, "products": {"r²SCAN+rVV10": -0.24, "r²SCAN": 0.15, "rev-vdW-DF2": -0.25, "PBE0-D3(BJ)": -0.22}}, "barrier_eV": {"r²SCAN+rVV10": 1.29, "r²SCAN": 1.31, "rev-vdW-DF2": 1.16, "PBE0-D3(BJ)": 1.38}, "r²SCAN+rVV10": {"zero-point_energies_to_add_eV": {"before the top": 0.05, "top": 0.04, "products": -0.04}, "top's_imaginary_wavenumber_with_the_rest_of_the_film_held_per_cm": 59, "bare_film": {"M's_neighbours_Å": "S 2.17, S 2.27, S 2.27, S 2.29", "X's_neighbours_Å": "Ge 2.17, Ge 2.44", "angles_at_X_from_M_degrees": [93], "distances_Å": {"M–X": 2.17}, "Bader_charges": {"M": 1.38, "X": -0.76}, "gap_at_Γ_eV": {"r²SCAN+rVV10": 1.73, "PBE0-D3(BJ)": 3.0}}, "before the top": {"distances_Å": {"M–X": 2.16, "M–Y": 5.82, "Y–H": 0.97, "X–H": 4.86}, "Bader_charges": {"M": 1.38, "X": -0.77, "Y": -1.18, "H": 0.6}, "Y's_neighbours_Å": "H 0.97, C 1.42", "gap_at_Γ_eV": {"r²SCAN+rVV10": 1.66, "PBE0-D3(BJ)": 2.95}}, "top": {"distances_Å": {"M–X": 2.74, "M–Y": 2.03, "Y–H": 1.0, "X–H": 2.18}, "Bader_charges": {"M": 1.52, "X": -0.79, "Y": -1.18, "H": 0.64}, "other_bonds_changed": {"made": {"Ge–S": 1}}, "gap_at_Γ_eV": {"r²SCAN+rVV10": 1.26, "PBE0-D3(BJ)": 2.46}}, "products": {"distances_Å": {"M–X": 3.79, "M–Y": 1.77, "Y–H": 2.89, "X–H": 1.36}, "Bader_charges": {"M": 1.67, "X": -0.36, "Y": -1.16, "H": 0.05}, "Y's_neighbours_Å": "C 1.44, Ge 1.77", "other_bonds_changed": {"made": {"Ge–S": 1}}, "gap_at_Γ_eV": {"r²SCAN+rVV10": 1.02, "PBE0-D3(BJ)": 2.17}}, "atoms_about_M_at_the_top_Å": "Ge(M) 0.00 0.00 0.00; O(Y) -0.28 1.96 0.45; S -1.08 -0.11 -1.92; S 0.04 -1.96 1.09; S 2.25 0.15 -0.19; H(H) -1.10 1.84 1.00; S(X) -1.92 0.06 1.96; Ge 2.10 -2.03 0.29; C 0.68 2.75 1.21; H 0.86 2.27 2.17; H 1.59 2.81 0.62; H 0.25 3.75 1.34; Ge -3.72 1.17 2.29", "rates": {"25 °C": {"log10_prefactor_per_s": 12.7, "log10_rate_once_there_per_s": -9.2, "log10_rate_at_1_bar_per_s": -13.8, "its_range_over_the_methods": [-20.1, -12.9], "free_energy_of_reaction_eV": 0.2}, "400 °C": {"log10_prefactor_per_s": 12.6, "log10_rate_once_there_per_s": 2.9, "log10_rate_at_1_bar_per_s": -3.6, "its_range_over_the_methods": [-6.4, -3.2], "free_energy_of_reaction_eV": 0.79}, "900 °C": {"log10_prefactor_per_s": 12.5, "log10_rate_once_there_per_s": 7.0, "log10_rate_at_1_bar_per_s": 0.1, "its_range_over_the_methods": [-1.5, 0.3], "free_energy_of_reaction_eV": 1.5}}}, "doubts": ["Some of these results are doubtful; see the notes after them."], "notes_on_the_results": {"doubts": ["With the gas taken from the path's start, the film relaxes to a form 1.40 eV over its first, so energies over the bare film may be too high by as much, and the barrier off by as much."]}}, {"cell": 3, "atoms_M_and_X": [26, 45], "chosen_for": "being typical", "outcome": "The path has 2 saddles. The barrier counts from another minimum of the molecule's, which lies 0.04 eV under the path's start.", "over_the_free_gas_and_the_bare_film_eV": {"before the top": {"r²SCAN+rVV10": -0.24, "r²SCAN": 0.12, "rev-vdW-DF2": -0.18, "PBE0-D3(BJ)": -0.21}, "top": {"r²SCAN+rVV10": 0.51, "r²SCAN": 0.88, "rev-vdW-DF2": 0.54, "PBE0-D3(BJ)": 0.66}, "products": {"r²SCAN+rVV10": -0.06, "r²SCAN": 0.29, "rev-vdW-DF2": 0.05, "PBE0-D3(BJ)": 0.03}}, "barrier_eV": {"r²SCAN+rVV10": 0.75, "r²SCAN": 0.76, "rev-vdW-DF2": 0.72, "PBE0-D3(BJ)": 0.87}, "r²SCAN+rVV10": {"zero-point_energies_to_add_eV": {"before the top": 0.05, "top": 0.04, "products": -0.02}, "top's_imaginary_wavenumber_with_the_rest_of_the_film_held_per_cm": 39, "each_step's_start,_saddle_and_end_over_the_path's_start,_at_the_search's_settings,_eV": [[0.0, 0.68, 0.36], [0.33, 0.47, 0.13]], "bare_film": {"M's_neighbours_Å": "S 2.22, S 2.23, S 2.25, S 2.25", "X's_neighbours_Å": "Ge 2.23, Ge 2.27", "angles_at_X_from_M_degrees": [101], "distances_Å": {"M–X": 2.23}, "Bader_charges": {"M": 1.39, "X": -0.73}, "gap_at_Γ_eV": {"r²SCAN+rVV10": 1.73, "PBE0-D3(BJ)": 3.0}}, "before the top": {"distances_Å": {"M–X": 2.24, "M–Y": 2.94, "Y–H": 0.97, "X–H": 4.16}, "Bader_charges": {"M": 1.42, "X": -0.72, "Y": -1.16, "H": 0.6}, "Y's_neighbours_Å": "H 0.97, C 1.43", "gap_at_Γ_eV": {"r²SCAN+rVV10": 1.74, "PBE0-D3(BJ)": 3.01}}, "top": {"distances_Å": {"M–X": 3.05, "M–Y": 2.01, "Y–H": 1.0, "X–H": 2.09}, "Bader_charges": {"M": 1.51, "X": -0.85, "Y": -1.21, "H": 0.65}, "other_bonds_changed": {"made": {"Ge–S(X)": 1}}, "gap_at_Γ_eV": {"r²SCAN+rVV10": 1.43, "PBE0-D3(BJ)": 2.71}}, "products": {"distances_Å": {"M–X": 4.35, "M–Y": 1.78, "Y–H": 2.82, "X–H": 1.35}, "Bader_charges": {"M": 1.67, "X": -0.29, "Y": -1.17, "H": 0.03}, "Y's_neighbours_Å": "C 1.44, Ge 1.78", "other_bonds_changed": {"made": {"Ge–S(X)": 1}}, "gap_at_Γ_eV": {"r²SCAN+rVV10": 1.85, "PBE0-D3(BJ)": 3.15}}, "atoms_about_M_at_the_top_Å": "Ge(M) 0.00 0.00 0.00; O(Y) -0.95 -1.48 -0.98; S 1.83 -0.09 -1.25; S 0.93 0.78 1.87; S -1.67 1.37 -0.59; H(H) -0.68 -2.37 -0.61; Ge 2.78 0.80 0.59; C -1.00 -1.40 -2.43; H -1.29 -0.38 -2.68; S(X) -0.14 -2.72 1.38; H -0.02 -1.65 -2.85; Ge -2.17 -2.25 2.20; H -1.76 -2.11 -2.76; Ge -0.45 -4.68 2.84", "rates": {"25 °C": {"log10_prefactor_per_s": 12.1, "log10_rate_once_there_per_s": -0.6, "log10_rate_at_1_bar_per_s": -5.9, "its_range_over_the_methods": [-12.1, -5.9], "free_energy_of_reaction_eV": 0.45}, "400 °C": {"log10_prefactor_per_s": 11.8, "log10_rate_once_there_per_s": 6.2, "log10_rate_at_1_bar_per_s": -0.6, "its_range_over_the_methods": [-3.3, -0.6], "free_energy_of_reaction_eV": 1.1}, "900 °C": {"log10_prefactor_per_s": 11.7, "log10_rate_once_there_per_s": 8.5, "log10_rate_at_1_bar_per_s": 1.4, "its_range_over_the_methods": [-0.1, 1.4], "free_energy_of_reaction_eV": 1.91}}}, "doubts": ["Some of these results are doubtful; see the notes after them."], "notes_on_the_results": {"doubts": ["The path's stretches weren't all joined by saddles' own descents, so it may have a further hump."]}}, {"cell": 3, "atoms_M_and_X": [31, 50], "chosen_for": "being typical", "no_result": "r²SCAN+rVV10 gave no result here. The search hadn't ended after 88 DFT calculations."}, {"cell": 3, "atoms_M_and_X": [34, 78], "chosen_for": "being typical", "outcome": "The path has one saddle. The barrier counts from another minimum of the molecule's, which lies 0.10 eV under the path's start. M and X are still bonded at the path's end, so any barrier to their parting isn't included.", "over_the_free_gas_and_the_bare_film_eV": {"before the top": {"r²SCAN+rVV10": -0.24, "r²SCAN": 0.12, "rev-vdW-DF2": -0.19, "PBE0-D3(BJ)": -0.19}, "top": {"r²SCAN+rVV10": 0.9, "r²SCAN": 1.27, "rev-vdW-DF2": 0.86, "PBE0-D3(BJ)": 1.06}, "products": {"r²SCAN+rVV10": 0.78, "r²SCAN": 1.16, "rev-vdW-DF2": 0.79, "PBE0-D3(BJ)": 0.85}}, "barrier_eV": {"r²SCAN+rVV10": 1.14, "r²SCAN": 1.15, "rev-vdW-DF2": 1.06, "PBE0-D3(BJ)": 1.25}, "r²SCAN+rVV10": {"zero-point_energies_to_add_eV": {"before the top": 0.05, "top": -0.07, "products": -0.02}, "top's_imaginary_wavenumber_with_the_rest_of_the_film_held_per_cm": 303, "bare_film": {"M's_neighbours_Å": "S 2.21, S 2.23, S 2.24, S 2.25", "X's_neighbours_Å": "Ge 2.21, Ge 2.24", "angles_at_X_from_M_degrees": [94], "distances_Å": {"M–X": 2.21}, "Bader_charges": {"M": 1.37, "X": -0.69}, "gap_at_Γ_eV": {"r²SCAN+rVV10": 1.73, "PBE0-D3(BJ)": 3.0}}, "before the top": {"distances_Å": {"M–X": 2.22, "M–Y": 3.21, "Y–H": 0.97, "X–H": 4.58}, "Bader_charges": {"M": 1.36, "X": -0.69, "Y": -1.16, "H": 0.59}, "Y's_neighbours_Å": "H 0.97, C 1.42", "gap_at_Γ_eV": {"r²SCAN+rVV10": 1.71, "PBE0-D3(BJ)": 2.98}}, "top": {"distances_Å": {"M–X": 2.6, "M–Y": 1.88, "Y–H": 1.57, "X–H": 1.42}, "Bader_charges": {"M": 1.54, "X": -0.54, "Y": -1.14, "H": 0.28}, "gap_at_Γ_eV": {"r²SCAN+rVV10": 1.61, "PBE0-D3(BJ)": 2.87}}, "products": {"distances_Å": {"M–X": 2.89, "M–Y": 1.8, "Y–H": 3.9, "X–H": 1.35}, "Bader_charges": {"M": 1.6, "X": -0.29, "Y": -1.14, "H": 0.01}, "Y's_neighbours_Å": "C 1.43, Ge 1.80", "gap_at_Γ_eV": {"r²SCAN+rVV10": 1.6, "PBE0-D3(BJ)": 2.86}}, "atoms_about_M_at_the_top_Å": "Ge(M) 0.00 0.00 0.00; O(Y) -1.49 1.06 -0.45; S -1.09 -1.66 -1.11; S -0.06 -0.03 2.29; S 2.14 -0.73 -0.46; H(H) -0.54 2.31 -0.51; S(X) 0.87 2.41 -0.45; C -2.66 0.92 0.35; H -2.95 -0.14 0.44; H -2.50 1.33 1.36; Ge 1.04 2.86 1.76; H -3.46 1.47 -0.14; S -2.49 3.61 -1.84", "rates": {"25 °C": {"log10_prefactor_per_s": 14.0, "log10_rate_once_there_per_s": -5.2, "log10_rate_at_1_bar_per_s": -10.4, "its_range_over_the_methods": [-16.7, -9.9], "free_energy_of_reaction_eV": 1.28}, "400 °C": {"log10_prefactor_per_s": 12.8, "log10_rate_once_there_per_s": 4.3, "log10_rate_at_1_bar_per_s": -2.5, "its_range_over_the_methods": [-5.2, -2.2], "free_energy_of_reaction_eV": 1.93}, "900 °C": {"log10_prefactor_per_s": 12.5, "log10_rate_once_there_per_s": 7.6, "log10_rate_at_1_bar_per_s": 0.5, "its_range_over_the_methods": [-1.1, 0.6], "free_energy_of_reaction_eV": 2.74}}}}], "run_times": ["r²SCAN+rVV10 relaxation of the film alone, in VASP, 3 runs (102 atoms): 590 to 941 s each on 16 vCPUs (AMD EPYC).", "a search for the reaction's paths with the learned potential PET-MAD and D3(BJ), 3 runs (108 atoms): 3,068 to 3,594 s each on 8 vCPUs (Intel Xeon).", "r²SCAN+rVV10 search for the saddle and its two sides, in VASP, with the learned potential PET-MAD choosing the steps, 8 runs (108 atoms): 4,764 to 29,009 s each on 16 vCPUs (AMD EPYC, Intel Xeon).", "r²SCAN+rVV10 relaxation of the products, in VASP, with the learned potential PET-MAD choosing the steps, 7 runs (108 atoms): 498 to 5,205 s each on 16 vCPUs (AMD EPYC).", "r²SCAN+rVV10 relaxation of the film once the gas is taken out, in VASP, with the learned potential PET-MAD choosing the steps, 7 runs (102 atoms): 926 to 5,616 s each on 16 vCPUs (AMD EPYC, Intel Xeon).", "single points in r²SCAN+rVV10, then rev-vdW-DF2, then r²SCAN, then PBE0-D3(BJ), in VASP, 22 runs (6 to 108 atoms): 226 to 9,698 s each on 16 vCPUs (AMD EPYC, Intel Xeon).", "r²SCAN+rVV10 vibrations of the reacting atoms, by finite differences, in VASP, 24 runs (102 to 108 atoms): 1,994 to 11,506 s each on 16 vCPUs (AMD EPYC, Intel Xeon).", "r²SCAN+rVV10 single points with no spin, opposed spins and as a triplet, in VASP, 12 runs (108 atoms): 1,377 to 7,605 s each on 16 vCPUs (AMD EPYC, Intel Xeon).", "r²SCAN+rVV10 relaxation and vibrations of the free gas, in VASP (6 atoms): 964 s on 16 vCPUs (AMD EPYC)."]}